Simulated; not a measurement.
{"material": "amorphous SrO on SiGe", "family": "amorphous insulators on silicon, germanium and other cubic channels", "design": {"channel": "SiGe", "host": "Sr", "guest": null, "share": 0.3, "nitrogen": 0}, "what": "band alignment of amorphous SrO and SiGe(001), as the mean of 9 stacks", "method": "A stack is periodic, with two abrupt interfaces on SiGe(001), and has no native oxide, interlayer or hydrogen. No fixed charge is added. The insulator has just enough extra anions to take the electrons of the faces' cut bonds. The channel is an unstrained, ordered cell of eight atoms, and not a random alloy. The insulator was melted and quenched between the faces by the learned potential PET-MAD, with every mass set to 25 u, under restraints that keep the channel whole, its back bonds free of anions, the anions apart and the film unpolarised. Then r²SCAN relaxed it for up to about eight steps at one k-point, with the channel's inner planes held, and lined up the two sides by the potentials at their atoms. The insulator's edges are medians over 5 cells of the glass alone, which PET-MAD quenched and r²SCAN relaxed. They are from PBE0 with 1/ε∞ of exact exchange, in one snapshot of PET-MAD's zero-point and 300 K vibrations. The channel's edges are HSE06's at r²SCAN's lattice, with the valence edge raised as spin–orbit coupling raises r²SCAN's. The code is our DFT code, but for the channel's lattice and spin–orbit shift and the glass's ε∞, which are VASP's. VASP is version 6.6.1, in our patched build r9 for the channel, and our patched build r10 for the permittivity. Stacks and cells of the glass are tested by their structures, with limits of our own, and those that fail are left out of the means. A stack fails if no chain of bonds leads through its insulator, if it holds a molecule of N₂, or if it partly crystallised. A cell of the glass fails for either of the last two reasons, and also counts as partly crystallised if neighbouring cations' bond-order vectors q₆ overlap by over 0.5 on average. One with a bond between two anions is also run in r²SCAN on 2×2×2 k-points, and fails unless it has a gap of at least 0.5 eV there. Any that fail several tests are counted under only one. The method's own check against measurements was made without these tests. PET-MAD gives forces in two ways, as the gradient of its energy and by a quicker direct prediction, which needn't agree with it. The glass alone was quenched with the gradient. The stacks, and the glasses in the method's own check against measurements, were quenched with the direct forces. On average, the middles of the stacks' films are 93% as dense as the glass. The optical permittivity is from r²SCAN in VASP.", "check_against_measurements": {"summary": "This method failed its check, against internal photoemission from one group on 12 channels and photoemission from seven groups on silicon. Between channels, a change in the insulator's conduction edge over the channel's valence edge was 0.68 eV off (root mean square), where 0.5 was allowed and predicting no change gives 0.70. A change of insulator was 0.69 eV off for electrons, against 0.64, and 0.87 for holes, against 0.92. Without silica, both were about twice as far off as predicting no change. Against internal photoemission, the conduction edges of insulators other than silica lay 0.5 eV too low on silicon, on average, and 0.5 eV too high on germanium. Barriers for holes were 0.7 eV too high on average, and Al₂O₃'s and HfO₂'s on silicon 0.9 to 2.3 eV too high. Nine of the alloy channels weren't compared, SiGe among them. The channel's gap, which the barrier for electrons subtracts, is unchecked, as are the density, the permittivity and the bonds.", "properties": {}}, "caveats": ["The potential feels no long-range field, and it sets where the ions near the interface end up, and so the interface's dipole. Melting eight pairs again in r²SCAN moved their mean barriers by up to 0.7 eV, and the standard errors leave that out.", "A stack has a gap if r²SCAN gives it over 0.3 eV at its one k-point. The others are averaged in, and the mean is unsound if they are the majority.", "By our own rule, a cell is partly crystallised if its cations' strongest Bragg peak is over half a perfect crystal's. Glassy ones have 0.15 to 0.4 of it, and some lie between.", "The hybrid's gaps of these glasses can miss those of real films by about 2 eV either way. Silica's is 9.9 eV against a measured 8.9 (Afanas'ev and Stesmans, 2000)."], "percent_of_stacks_with_a_gap": 100.0, "channel_gap_ev": 0.881, "values": {"electron_barrier_ev": 1.331, "hole_barrier_ev": 1.968, "insulator_gap_ev": 4.18, "density_g_cm3": 4.264, "optical_permittivity": 3.365}, "standard_errors_of_sampling": {"electron_barrier_ev": 0.147, "hole_barrier_ev": 0.111, "insulator_gap_ev": 0.145, "density_g_cm3": 0.027, "optical_permittivity": 0.013}, "standard_deviation_between_stacks_ev": 0.295, "with_the_glass_edges_from": {"r2scan": {"electron_barrier_ev": 0.732, "hole_barrier_ev": 0.699}, "hse06": {"electron_barrier_ev": 0.94, "hole_barrier_ev": 1.406}, "dielectric_dependent_pbe0_at_rest": {"electron_barrier_ev": 1.374, "hole_barrier_ev": 2.082}}, "tests_of_the_structures": {"stacks": {"calculated": 10, "passed": 9, "partly_crystallised": 1}, "cells_of_the_glass": {"calculated": 6, "passed": 5, "partly_crystallised": 1}}, "definitions": "The barrier for holes is the channel's valence edge less the insulator's, and that for electrons is the insulator's conduction edge less the channel's. By our own rule, the glass's valence edge passes over one filled level for every 20 anions, which in oxides usually puts it 0.2 to 0.7 eV under the highest, and with nitrogen can put it further. Its conduction edge passes over up to as many empty levels that are spread over fewer than ten atoms.", "run_times": ["r²SCAN and HSE06 on the channel's crystal in our DFT code (8 atoms): 40 s on 16 vCPUs (AMD EPYC).", "melt and quench of the insulator on the channel with PET-MAD, 10 runs (220 atoms): 510 to 1,125 s each on 16 vCPUs (AMD EPYC, Intel Xeon).", "r²SCAN relaxation of the stack in our DFT code, 10 runs (220 atoms): 192 to 528 s each on 16 vCPUs (AMD EPYC, Intel Xeon).", "melt, quench and vibrations of the glass with PET-MAD, on its energy's gradient, 6 runs (100 atoms): 2,763 to 3,463 s each on 4 vCPUs (AMD EPYC).", "r²SCAN relaxation of the glass in our DFT code, 6 runs (100 atoms): 162 to 831 s each on 16 vCPUs (AMD EPYC, Intel Xeon).", "levels of the glass in our DFT code, once with HSE06 and twice with dielectric-dependent PBE0, 6 runs (100 atoms): 266 to 469 s each on 16 vCPUs (AMD EPYC, Intel Xeon)."]}